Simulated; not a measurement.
{"formula": "BaLa2WO7", "space_group": "P2_1/c", "property": "large polarons", "method": {"name": "r²SCAN, by Fröhlich's model and Feynman's solution of it, from the band masses, the Born charges and the vibrations at Γ", "program": "dft", "known_error": "In our tests on six simple semiconductors and halides, the electrons' coupling lay within 20% of the value that follows from measurements in five (listed by Devreese, arXiv:cond-mat/0004497) and was half of it in CuCl (whose measured phonon we took from memory), and holes, edges of d or f bands and compounds of Pb, Bi or Po weren't tested."}, "notes": ["Spin–orbit coupling is left out. Where an edge is made of the levels of W, other than s levels, it can change that carrier's mass severalfold, and the other values change with the mass.", "Masses are in electron masses, at the polar phonons' energy from each band edge, and α is the Fröhlich coupling. The model leaves out short-range forces, which can trap a carrier whatever its α.", "Here k is in the reciprocal vectors of the cell that is given.", "The remaining notes are on the crystal's structure and ground state.", "In a wide-gap oxide of Ti, V, Nb, Ta, Mo or W, the gap in r²SCAN is typically 0 to 15% below the measured edge of absorption, by our tests."], "values": {"electron_frohlich_coupling": 5.34, "electron_polaron_binding_meV": 351, "electron_polaron_mass_m_e": null, "hole_frohlich_coupling": null, "hole_polaron_binding_meV": null, "hole_polaron_mass_m_e": null, "mean_longitudinal_polar_phonon_meV": 61}, "structure": {"cell": {"a": 8.906, "b": 5.84, "c": 12.881, "beta": 105.07}, "sites": [["Ba", "4e", 0.0176, 0.0174, 0.3654], ["La", "4e", 0.3042, 0.5127, 0.4162], ["La", "4e", 0.4333, 0.0176, 0.6319], ["W", "4e", 0.2182, 0.0264, 0.1616], ["O", "4e", 0.0045, 0.0263, 0.1572], ["O", "4e", 0.1931, 0.2383, 0.0418], ["O", "4e", 0.2051, 0.7305, 0.5692], ["O", "4e", 0.2423, 0.189, 0.7479], ["O", "4e", 0.2648, 0.6457, 0.7927], ["O", "4e", 0.4425, 0.0471, 0.1784], ["O", "4e", 0.4949, 0.2381, 0.4901]], "relaxed_in": "r²SCAN", "starting_structure": "a calculated one from the Materials Project"}, "ground_state": {"method": "r²SCAN", "program": "dft", "energy_above_hull_meV_per_atom": 0, "magnetic_order": "none"}, "notes_on_the_results": {"notes": ["ε∞ is 4.57 and ε₀ is 28.4, and 1/ε∞ − 1/ε₀, as a mean over directions, is 0.183. The longitudinal polar modes that screen most lie between 24 and 87 meV. One mean stands for them only roughly.", "Electrons, at the zone-boundary point k = (0.5, 0, 0): the conductivity mass is 3.4, and α uses ⟨√m⟩² = 3.6. Summed over the polar modes, α is 5.34, and with a mean phonon of 61 meV the length √(ħ/2mω) is 4.2 Å. The polaron is bound by 351 meV, and its mass is 25. With the band's anisotropy, the coupling adds to the polaron's mass, to first order, as α = 7.22 would in a round band. By direction and band, the masses run from about 1.2 to 13 or more, so one mass stands for them only roughly. The polaron's mass counts as no value, since at so strong a coupling it rises steeply with any error in α, and the carrier may trap itself. Another valley at a point near k = (0, 0.38, 0), 0.07 eV further from the gap, is left out.", "Holes, at a point near k = (0.25, 0, 0.25): the conductivity mass is 8.0, and α uses ⟨√m⟩² = 7.0. Summed over the polar modes, α is 7.48, and with a mean phonon of 61 meV the length √(ħ/2mω) is 3.0 Å. The polaron is bound by 538 meV, and its mass is 170. By direction and band, the masses run from about 2.9 to 16 or more, so one mass stands for them only roughly. The polaron's binding and mass are unsure, since so strongly coupled a carrier may well trap itself and hop, which a large polaron's model doesn't describe. None of these numbers for the holes counts as a value, since in some directions their band turns back short of the energy at which its mass is fitted, so that the fitted masses jump from one direction to the next.", "Each band within 0.12 eV of an edge is calculated out to 0.4 Å⁻¹ from it, and interpolated smoothly between the calculated directions. The conductivity mass is from the carriers' mean squared speed in those bands, by Boltzmann's weights. Their kT is set to two fifths of the phonons' energy, so that a parabolic band's current would be carried at that energy.", "For the coupling and the range of masses, a band is taken as a parabola in each direction, which understates α and the polaron's mass where it flattens further out. Where it doesn't reach the phonons' energy, the parabola is fitted where it comes nearest to that, and is rough. In the coupling, a split-off band counts by its Boltzmann factor at 300 K, or is left out if it's over 0.04 eV away and flat in some direction. A polaron's mass is the conductivity mass times the factor that Feynman's whole solution gives for the ellipsoid that best fits its band.", "The remaining notes are on the crystal's structure and ground state.", "The crystal's relaxation began in space group Pc with 44 atoms in the primitive cell, and ended within 0.03 Å of the higher symmetry of space group P2_1/c."]}, "run_times": {"this_property": ["r²SCAN DFPT Γ-point phonons, permittivity and Born charges with their ground state (44 atoms, 18 k-points, further k-points of its own for the field's response): 5.8 min on 16 vCPUs (Intel Xeon).", "r²SCAN single point with band energies, 6 runs (44 atoms, 18 k-points): from 14 s (bands at 12 k-points) to 2.1 min (bands at 197 k-points) on 16 vCPUs (AMD EPYC), summing to 4.4 min.", "Together these used 2.7 vCPU-hours."]}}